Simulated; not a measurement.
{"formula": "Ta2TeSe2", "space_group": "P2_1/m", "property": "Bader charges", "method": {"name": "r²SCAN, with Bader's analysis of the density", "program": "our DFT code", "known_error": "In our tests on over 100 crystals, our DFT code's and VASP's mean charges of an element differed by 0.01 e in the median, and by about 0.3 e at most, in perchlorates, where our DFT code's match a calculation with all the electrons."}, "notes": ["Sites are numbered by element in the order of the structure's list, and are given only where an element's atoms differ by 0.05 e or more.", "A Bader charge is not an oxidation state: in a salt it's usually smaller, and in an alloy it also counts how the atoms share the space.", "Our own script averages the atoms' charges, and gives any maximum of the density on a bond between two like atoms of a non-metal or metalloid to those atoms.", "Electrons between the atoms, as in an electride, count as an atom's unless the density has a maximum there.", "The values leave out spin–orbit coupling."], "structure": {"cell": {"a": 6.721, "b": 3.548, "c": 9.533, "beta": 104.99}, "sites": [["Ta", "2e", 0.1138, 0.25, 0.1256], ["Ta", "2e", 0.335, 0.25, 0.508], ["Te", "2e", 0.9813, 0.25, 0.6608], ["Se", "2e", 0.5119, 0.25, 0.2974], ["Se", "2e", 0.7291, 0.25, 0.0068]], "relaxed_in": "r²SCAN", "starting_structure": "a calculated one, made by putting other elements into a structure from the Materials Project or the Crystallography Open Database and relaxing it with the learned potential PET-OMat"}, "values": {"mean_charges_e": {"Ta": 1.3, "Te": -0.82, "Se": -0.88}, "charges_of_unlike_sites_e": {"Ta1": 1.38, "Ta2": 1.21, "Se1": -0.92, "Se2": -0.85}, "mean_basin_volumes_Å3": {"Ta": 15.1, "Te": 29.5, "Se": 25.0}}, "ground_state": {"method": "r²SCAN", "program": "our DFT code", "energy_above_hull_meV_per_atom": 13, "magnetic_order": "none"}, "run_times": {"this_property": ["Our DFT code, r²SCAN single point with Bader charges (10 atoms, 400 k-points): 19 s on 16 vCPUs (AMD EPYC)."]}}